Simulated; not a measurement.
{"formula": "Au2AgSn", "space_group": "Pmmn", "property": "Bader charges", "method": {"name": "r²SCAN, with Bader's analysis of the density", "program": "our DFT code", "known_error": "In our tests on over 100 crystals, our DFT code's and VASP's mean charges of an element differed by 0.01 e in the median, and by about 0.3 e at most, in perchlorates, where our DFT code's match a calculation with all the electrons."}, "notes": ["A Bader charge is not an oxidation state: in a salt it's usually smaller, and in an alloy it also counts how the atoms share the space.", "Our own script averages the atoms' charges, and gives any maximum of the density on a bond between two like atoms of a non-metal or metalloid to those atoms.", "Electrons between the atoms, as in an electride, count as an atom's unless the density has a maximum there.", "The values leave out spin–orbit coupling."], "values": {"mean_charges_e": {"Au": -0.44, "Ag": 0.17, "Sn": 0.7}, "mean_basin_volumes_Å3": {"Au": 20.7, "Ag": 16.6, "Sn": 18.2}}, "structure": {"origin_choice": 2, "cell": {"a": 4.912, "b": 6.004, "c": 5.164}, "sites": [["Au", "4e", 0.25, 0.0006, 0.1892], ["Ag", "2a", 0.25, 0.25, 0.6993], ["Sn", "2b", 0.25, 0.75, 0.6871]], "relaxed_in": "r²SCAN", "starting_structure": "a calculated one from the Alexandria database"}, "ground_state": {"method": "r²SCAN", "program": "our DFT code", "energy_above_hull_meV_per_atom": 62, "magnetic_order": "none"}, "run_times": {"this_property": ["Our DFT code, r²SCAN single point with Bader charges (8 atoms, 588 k-points): 33 s on 4 vCPUs (AMD EPYC)."]}}